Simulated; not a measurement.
{"formula": "SmCo2In", "space_group": "Pmma", "property": "magnetic ground state among collinear orders", "method": {"name": "r²SCAN", "program": "our DFT code", "known_error": "On metals of V to Ni other than oxides and halides in our tests, it told rightly whether a magnet has a net moment or is an antiferromagnet in 82 of 96, made strong magnets' net moments 14% too large on average, and gave moments to 13 of 22 that have no magnetic order. Its competing phases and elements may have used one too. Put on one zero, their energies agreed within 0.13 meV per atom in nine of ten, but about one magnetic run in fifty ended in another state."}, "notes": ["The moments are spins alone, and a site's is that within a sphere whose radius is about 0.4 of its atom's shortest bond.", "A label such as Co1 counts that element's sites, in the structure's order.", "Sm is calculated as trivalent, with its 4f electrons held in the core, so their moment and levels are left out. Its PAW file is pslibrary's, regenerated with an added f projector that was set by agreement with VASP.", "r²SCAN puts the magnetic metals Cr, Fe and Co too low in energy beside many of their compounds, so one that has been made can seem unstable, most of all where that element is among its competing phases.", "r²SCAN can give a metal moments that are too large, or that the real one lacks, and can choose the wrong order."], "caution": "Some of these results are doubtful; see the notes after them.", "values": {"magnetic_order_without_4f_moments": "antiferromagnetic", "kind_of_order_is_decided_in_this_method": false, "net_moment_without_4f_moments_μB_per_formula_unit": 0.0, "site_moments_without_4f_moments_μB": {"Sm": [0.09, -0.09], "Co1": [1.93, -1.93], "Co2": [1.77, -1.77]}, "list_of_orders": [{"order": "the ground state's order (spins opposed in none of the Co1–Co2 pairs at 2.44 Å, none of the Co2–Co2 pairs at 2.77 Å and all at 6.72 Å)", "energy_meV_per_magnetic_atom": -2.3}, {"order": "parallel spins", "energy_meV_per_magnetic_atom": 0}, {"order": "spins opposed in 1/4 of the Co1–Co2 pairs at 2.44 Å, half of the Co2–Co2 pairs at 2.77 Å and half at 6.72 Å", "energy_meV_per_magnetic_atom": 124}, {"order": "spins opposed in all of the Co1–Co2 pairs at 2.44 Å, none of the Co2–Co2 pairs at 2.77 Å and all at 6.72 Å (1.2 to 1.5 μB on Co)", "energy_meV_per_magnetic_atom": 299}]}, "structure": {"cell": {"a": 5.05, "b": 4.01, "c": 7.398}, "sites": [["Sm", "2e", 0.25, 0, 0.2942], ["Co", "2b", 0, 0.5, 0], ["Co", "2e", 0.25, 0, 0.9221], ["In", "2f", 0.25, 0.5, 0.656]], "relaxed_in": "r²SCAN", "starting_structure": "a calculated one from the Materials Project"}, "ground_state": {"method": "r²SCAN", "program": "our DFT code", "energy_above_hull_meV_per_atom": 43}, "notes_on_the_results": {"notes": ["By their coarse meshes of k-points, the list's energies can be several meV off.", "The magnetic order is undecided, since the lowest states are too close to rank with confidence. One of them has a net moment of 3.5 μB per formula unit, and the values are for another. Spins are parallel out to 6.65 Å, and opposed in all of the Co2–Co2 pairs at 6.74 Å and in none of the Co1–Co2 pairs at 7.13 Å. The spins form alternating (001) layers, 7.4 Å apart.", "This is the lowest state found from 20 collinear starts. The list's distances and energies, per Co, are from rougher runs with fewer k-points, on the structure relaxed from parallel spins. With the two compared states relaxed and with the full k-points, this state lies 2.8 meV per Co below parallel spins. The list leaves out further states, from +141 up."]}}